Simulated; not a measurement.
{"formula": "LaHf2Co9", "space_group": "R-3m", "property": "magnetic moments under pressure", "method": {"name": "r²SCAN, from cells of slightly less and more volume with the shape and atoms relaxed, at 0 K", "program": "dft", "known_error": "In our tests of r²SCAN on three strongly magnetic metals, the net moment's fall with pressure was within 12% of the measured one in two of them, but three times too small in YFe₂, and in 29 crystals whose d ln m/d ln V was 1 or more, another meta-GGA found no magnetic order in half, and typically differed by a factor of two in the rest."}, "notes": ["The values leave out spin–orbit coupling.", "The remaining notes are on the crystal's structure and ground state.", "r²SCAN puts the magnetic metals Cr, Fe and Co too low in energy beside many of their compounds, so one that has been made can seem unstable, most of all where that element is among its competing phases.", "r²SCAN can give a metal moments that are too large, or that the real one lacks, and can choose the wrong order."], "caution": "Some of these results are doubtful; see the notes after them.", "structure": {"cell": {"a": 4.965, "c": 23.567}, "sites": [["La", "3a", 0, 0, 0], ["Hf", "6c", 0, 0, 0.1425], ["Co", "3b", 0, 0, 0.5], ["Co", "6c", 0, 0, 0.329], ["Co", "18h", 0.1658, 0.8342, 0.2469]], "relaxed_in": "r²SCAN", "starting_structure": "a calculated one from the Alexandria database"}, "values": {"log_moment_slope_with_log_volume": 1.27, "hydrostatic_bulk_modulus_GPa": 141}, "ground_state": {"method": "r²SCAN", "program": "dft", "energy_above_hull_meV_per_atom": 80, "magnetic_order": "ferromagnetic"}, "notes_on_the_results": {"notes": ["With 2% less and more volume (steps of 0.02 in ln V), and the shape and atoms relaxed, in the same magnetic order, the pressure changes by +2.90 and −2.74 GPa, which is a bulk modulus of 141 GPa. Each 1% of volume changes a by 0.36% and c by 0.27%.", "The integral of the spin density's size, which is 1.48 μB per atom, changes by −2.69% when squeezed and by +2.39% when stretched, so d ln m/d ln V is 1.27. The net moment changes by −0.325 and +0.247 μB per formula unit.", "Its elastic constants didn't settle whether the structure is mechanically stable, and these results are for it with its symmetry kept."]}, "run_times": {"this_property": ["r²SCAN relaxation in a fixed cell, 7 runs (12 atoms, 500 k-points, spin-polarised): from 39 s (2 steps) to 60 s (3 steps) on 16 vCPUs (Intel Xeon), summing to 5.9 min."]}}